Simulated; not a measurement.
{"formula": "PuVCl5", "space_group": "P2_1/m", "property": "a calculation that gave no result", "of": {"calculation": "an absorption spectrum", "settings": {"gap": "HSE06", "wavelength": 589, "thickness": 500}}, "method": {"name": "an absorption spectrum, for the crystal as relaxed in r²SCAN+U+rVV10 (U = 1 eV on V)", "program": "dft"}, "notes": ["The remaining notes are on the crystal's structure and ground state.", "A partly filled 5f shell has several states in r²SCAN, and a calculation can end in one that is up to 0.1 eV per atom above the lowest, with another gap and another ranking of the magnetic orders.", "r²SCAN puts the filled 5f levels of plutonium too high and the empty ones too low, so the real gap may be much wider than r²SCAN's, as it was by 1.5 to 2 eV in our tests of three dioxides.", "r²SCAN+U+rVV10 can choose the wrong magnetic order, or give one to a crystal that really has none."], "caution": "The crystal's structure or ground state is in some doubt; see the notes after the results.", "structure": {"cell": {"a": 6.97, "b": 3.819, "c": 13.55, "beta": 94.33}, "sites": [["Pu", "2e", 0.1551, 0.25, 0.1453], ["V", "2e", 0.6056, 0.25, 0.6008], ["Cl", "2e", 0.1191, 0.25, 0.9236], ["Cl", "2e", 0.2868, 0.25, 0.5052], ["Cl", "2e", 0.4937, 0.25, 0.2937], ["Cl", "2e", 0.603, 0.25, 0.9103], ["Cl", "2e", 0.9184, 0.25, 0.7026]], "relaxed_in": "r²SCAN+U+rVV10 (U = 1 eV on V)", "starting_structure": "a calculated one from the Alexandria database"}, "ground_state": {"method": "r²SCAN+U+rVV10", "program": "dft", "energy_above_hull_meV_per_atom": 49, "magnetic_order": "antiferromagnetic"}, "notes_on_the_results": {"notes": ["The electrons settled in another state when the spectrum was calculated.", "The remaining notes are on the crystal's structure and ground state.", "The ground state's moments on plutonium are the spins alone, without the orbital moments that spin–orbit coupling brings. The real moments on plutonium, and their order, may be quite different, or they may vanish."]}, "run_times": {"this_calculation": ["HSE06 single point with band energies, with its SCF unconverged (28 atoms, 18 k-points, bands at 10 k-points, spin-polarised): 3.2 min on 32 vCPUs (Intel Xeon).", "HSE06 single point with band energies, 2 runs (28 atoms, 18 k-points, bands at 10 k-points, spin-polarised): 32 to 33 min each on 32 vCPUs (Intel Xeon).", "PBEsol+U single point, 2 runs (28 atoms, 4 k-points, spin-polarised): 17 s to 2.4 min each on 4 vCPUs (AMD EPYC).", "PBEsol+U search for the lowest filling of the orbitals (28 atoms, 4 k-points, spin-polarised, light settings): 3.6 min on 4 vCPUs (AMD EPYC).", "r²SCAN+U+rVV10 single point with independent-particle optics (28 atoms, 56 k-points, 198 empty bands, k·p interpolation between the k-points, spin-polarised): 2.0 h on 16 vCPUs (Intel Xeon).", "Together these used 70 vCPU-hours."]}}